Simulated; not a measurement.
{"formula": "YMnO3", "space_group": "P6_3cm", "property": "magnetic ground state among collinear orders", "method": {"name": "r²SCAN+U (U = 1.7 eV on Mn)", "program": "dft", "known_error": "On oxides and halides with a U in our tests, it told rightly whether a magnet has a net moment or is an antiferromagnet in 158 of 184, missed measured ordered moments by 0.3 μB on average, and gave an order to 10 of 11 that really have none. Its competing phases and elements may have used one too. Put on one zero, their energies agreed within 0.13 meV per atom in nine of ten, but about one magnetic run in fifty ended in another state."}, "notes": ["The moments are spins alone, and a site's is that within a sphere whose radius is about 0.4 of its atom's shortest bond.", "In our tests on oxides, the gap in r²SCAN with a U missed measured ones by 0.5 eV on average, and was about as often too wide as too narrow."], "caution": "Some of these results are doubtful; see the notes after them.", "values": {"magnetic_order": "ferrimagnetic", "kind_of_order_is_decided_in_this_method": false, "net_moment_μB_per_formula_unit": 1.33, "magnetisation_T": 0.25, "site_moments_μB": {"Mn": [3.27, -3.22]}, "list_of_orders": [{"order": "the ground state's order (spins opposed in 2/3 of the Mn–Mn pairs at 3.56 Å and 4/9 at 6.08 Å)", "energy_meV_per_magnetic_atom": -14.3}, {"order": "spins opposed in 2/3 of the Mn–Mn pairs at 3.56 Å and 5/9 at 6.08 Å", "energy_meV_per_magnetic_atom": -14.2}, {"order": "spins opposed in 2/3 of the Mn–Mn pairs at 3.56 Å and 2/3 at 6.08 Å", "energy_meV_per_magnetic_atom": -13.2}, {"order": "spins opposed in 1/3 of the Mn–Mn pairs at 3.56 Å and 1/3 at 6.08 Å", "energy_meV_per_magnetic_atom": -7.0}, {"order": "parallel spins", "energy_meV_per_magnetic_atom": 0}]}, "measured": ["The measured magnetic order is antiferromagnetic, in a 120° pattern in the basal plane, by neutron diffraction, on a powder, at low temperature (quoted by Sato et al., arXiv:cond-mat/0304441, 2003).", "The measured ordered moment of its Mn atoms is 3.09 μB, at 1.5 K, by neutron diffraction, on a powder (Janoschek et al., arXiv:cond-mat/0509413, 2005).", "A real order can be non-collinear, or repeat over a longer distance than any of the few arrangements that are calculated.", "An ordered moment that is measured by neutrons includes the orbital part, and in an antiferromagnet is lowered by zero-point fluctuations of the spins, while a calculated one is the spin within a sphere.", "Measured on YMnO3 (hexagonal, P63cm): saturation moment per atom 0.04 μB (in a saturating field, average per Mn over oxygen-deficient strained film on Al2O3 with coexisting ferromagnetic and antiferromagnetic regions, SQUID magnetometry)."], "structure": {"cell": {"a": 6.138, "c": 11.446}, "sites": [["Y", "2a", 0, 0, 0], ["Y", "4b", "1/3", "2/3", 0.044], ["Mn", "6c", 0.3338, 0, 0.2753], ["O", "2a", 0, 0, 0.2986], ["O", "4b", "1/3", "2/3", 0.2561], ["O", "6c", 0.3066, 0, 0.1122], ["O", "6c", 0.3596, 0, 0.4383]], "relaxed_in": "r²SCAN+U (U = 1.7 eV on Mn)", "starting_structure": "a measured one from the Crystallography Open Database"}, "ground_state": {"method": "r²SCAN+U", "program": "dft", "energy_above_hull_meV_per_atom": 0}, "notes_on_the_results": {"notes": ["By their coarse meshes of k-points, the list's energies can be several meV off.", "The magnetic order is undecided, since the lowest states are too close to rank with confidence. One of them has opposed spins and no net moment, and the values are for another. Spins are opposed in 2/3 of the Mn–Mn pairs at 3.54 Å.", "This is the lowest state found from 13 collinear starts. The list's distances and energies, per Mn, are from rougher runs with fewer k-points, on the structure relaxed from parallel spins. With the two compared states relaxed and with the full k-points, this state lies 15.4 meV per Mn below parallel spins. The gap depends on the order: in r²SCAN+U and on the same k-points, another state, with opposed spins and no net moment, has a gap that is 0.06 eV wider. The list leaves out further states, from −6.8 up. In the list, the states at −7.0 and 0 are metals.", "The electrons with a U may settle in several states, and this is the lowest that a search found in this cell."]}}